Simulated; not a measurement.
{"formula": "RbDy2CuS4", "space_group": "Cmcm", "property": "effective masses", "method": {"name": "r²SCAN without spin–orbit coupling or phonons, as the bare bands' conductivity masses, averaged over each edge's carriers at 300 K", "program": "Our DFT code and BoltzTraP2 26.3.1", "known_error": "We have no test with 4f electrons in the core, and in our tests against HSE06 with spin–orbit coupling, r²SCAN's mean masses were 8% off for the electrons of 12 semiconductors and 13% off for the holes of nine, which were mostly too light."}, "notes": ["A carrier's mass is the harmonic mean over directions.", "The distance to the next band is the least at one k-point, among the states within 0.1 eV of the edge.", "Real 4f levels, which are left out, can lie within the gap, and then take the place of a band edge.", "Coordinates of k are in the reciprocal axes of the conventional cell.", "The remaining notes are on the crystal's structure and ground state.", "Dy is calculated as trivalent, with its 4f electrons held in the core, so their moment and levels are left out. Its PAW file is pslibrary's, regenerated with an added f projector that was set by agreement with VASP.", "r²SCAN puts Cu's and Ag's filled d levels too high, so such a compound's gap is typically 0.6 to 1.1 eV too narrow, and can close."], "structure": {"cell": {"a": 3.967, "b": 13.692, "c": 13.725}, "sites": [["Rb", "4c", 0, 0.1071, 0.25], ["Dy", "8f", 0, 0.3657, 0.062], ["Cu", "4c", 0, 0.834, 0.25], ["S", "4a", 0, 0, 0], ["S", "4c", 0, 0.424, 0.25], ["S", "8f", 0, 0.2601, 0.609]], "relaxed_in": "r²SCAN", "starting_structure": "a calculated one from the Alexandria database"}, "values": {"electron_mass_mₑ": 0.64, "electron_masses_by_direction_mₑ": {"along a": 0.31, "along b": 0.99, "along c": 2.2}, "electron_density_of_states_mass_mₑ": 0.87, "effective_density_of_conduction_states_at_300_K_per_cm3": 2.1e+19, "conduction_bottom_at": "zone-boundary point k = (0, 1, 0)", "distance_to_the_next_conduction_band_eV": 0.0, "hole_mass_mₑ": 1.1, "hole_masses_by_direction_mₑ": {"along a": 0.49, "along c": 1.6, "along b": 5.1}, "hole_density_of_states_mass_mₑ": 1.3, "effective_density_of_valence_states_at_300_K_per_cm3": 3.9e+19, "valence_top_at": "Γ", "distance_to_the_next_valence_band_eV": 0.04}, "ground_state": {"method": "r²SCAN", "program": "our DFT code", "energy_above_hull_meV_per_atom": 0, "magnetic_order_without_4f_moments": "none"}, "run_times": {"this_property": ["Our DFT code, r²SCAN single point with band energies, 5 runs (16 atoms, 24 k-points): from 17 s (bands at 48 k-points) to 36 s (bands at 320 k-points) on 16 vCPUs (Intel Xeon), summing to 2.2 min.", "Our DFT code, r²SCAN single point with band energies (16 atoms, 24 k-points, bands at 28 k-points): 20 s on 4 vCPUs (Intel Xeon).", "BoltzTraP2, band interpolation and Boltzmann transport (16 atoms, 7 bands, 413 irreducible k-points): 17 s on 4 vCPUs (Intel Xeon).", "Together these used 38 vCPU-minutes."]}}